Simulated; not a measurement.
{"formula": "C12H12CoN4O4", "space_group": "C2/c", "property": "magnetic ground state among collinear orders", "method": {"name": "r²SCAN+rVV10", "program": "dft", "known_error": "On insulators without a U in our tests, it told rightly whether a magnet has a net moment or is an antiferromagnet in 124 of 135, missed measured ordered moments by 0.4 μB on average, and gave an order to 9 of 22 that really have none. Its competing phases and elements may have used any of our builds. Put on one zero, their energies agreed within 0.13 meV per atom in nine of ten, but about one magnetic run in fifty ended in another state."}, "notes": ["The moments are spins alone, and a site's is that within a sphere whose radius is about 0.4 of its atom's shortest bond.", "A label such as O1 counts that element's sites, in the structure's order.", "Without a U, the gap in r²SCAN+rVV10 of a compound with moments on an open d shell can be several times too narrow."], "caution": "Some of these results are doubtful; see the notes after them.", "values": {"magnetic_order": "antiferromagnetic", "kind_of_order_is_decided_in_this_method": true, "net_moment_μB_per_formula_unit": 0.0, "site_moments_μB": {"Co": [2.57, -2.57], "O1": [0.04, -0.04], "N1": [0.03, -0.03]}, "list_of_orders": [{"order": "spins opposed in all of the Co–Co pairs at 5.52 Å and none at 8.07 Å", "energy_meV_per_magnetic_atom": -11.8}, {"order": "spins opposed in all of the Co–Co pairs at 5.52 Å and half at 8.07 Å", "energy_meV_per_magnetic_atom": -11.8}, {"order": "the ground state's order (spins opposed in all of the Co–Co pairs at 5.52 Å and all at 8.07 Å)", "energy_meV_per_magnetic_atom": -11.8}, {"order": "spins opposed in half of the Co–Co pairs at 5.52 Å and all at 8.07 Å", "energy_meV_per_magnetic_atom": -5.9}, {"order": "parallel spins", "energy_meV_per_magnetic_atom": 0}]}, "structure": {"cell": {"a": 14.034, "b": 10.635, "c": 8.416, "beta": 94.67}, "sites": [["Co", "4e", 0, 0.1676, 0.25], ["C", "8f", 0.0464, 0.0305, 0.5376], ["C", "8f", 0.0554, 0.3509, 0.0114], ["C", "8f", 0.1078, 0.4248, 0.9164], ["C", "8f", 0.1867, 0.3084, 0.1879], ["C", "8f", 0.205, 0.4421, 0.9622], ["C", "8f", 0.2444, 0.3848, 0.0981], ["O", "8f", 0.0765, 0.1251, 0.4656], ["O", "8f", 0.0846, 0.0174, 0.1617], ["N", "8f", 0.0924, 0.2927, 0.1452], ["N", "8f", 0.2249, 0.2508, 0.3208], ["H", "8f", 0.0204, 0.3357, 0.5181], ["H", "8f", 0.0742, 0.469, 0.8104], ["H", "8f", 0.1808, 0.1039, 0.8615], ["H", "8f", 0.1872, 0.1863, 0.3779], ["H", "8f", 0.2042, 0.2427, 0.6512], ["H", "8f", 0.2499, 0.4976, 0.8906]], "relaxed_in": "r²SCAN+rVV10", "starting_structure": "a measured one from the Crystallography Open Database"}, "ground_state": {"method": "r²SCAN+rVV10", "program": "dft", "energy_above_hull_meV_per_atom": 162}, "notes_on_the_results": {"notes": ["By their coarse meshes of k-points, the list's energies can be several meV off.", "In a separate calculation of its elastic constants at 0 K, a strain lowered the structure's energy, so it came out mechanically unstable. These values are for it undistorted.", "Its volume ends 6% smaller than in the measured structure from which it began. The calculation leaves out thermal and zero-point expansion.", "Spins are opposed in all of the Co–Co pairs at 5.52 Å. The spins form alternating (001) layers, 4.2 Å apart.", "This is the lowest state found from ten collinear starts. The list's distances and energies, per Co, are from rougher runs with fewer k-points, on the structure relaxed from parallel spins. With the two compared states relaxed and with the full k-points, this state lies 11.8 meV per Co below parallel spins. The list leaves out further states, from −5.9 up."]}}